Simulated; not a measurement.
{"formula": "GeSbTe3", "space_group": "R-3", "property": "vacancy", "of": {"defect": "Sb vacancy", "charge": 0}, "method": {"name": "r²SCAN+rVV10 supercell, relaxed in a fixed cell", "program": "dft", "known_error": "In 25 pure metals the vacancy's energy was 0.3 eV from the measured one on average and up to 1.1 eV off, and five vacancies other than O's in compounds with a gap were 0.2 to 1.1 eV too low; no alloy or metallic compound was checked, and of magnetic compounds only two oxides, whose O vacancies were 0.3 and 0.9 eV too high."}, "notes": ["It is in a supercell of 70 atoms that repeats every 13.2 Å.", "In the compound the chemical potential of Sb is at most its element's, and wherever it is lower, the vacancy costs less by as much.", "This functional tends to spread holes that may really be localised, with a distortion and a deep level, and no starting structure was made to localise a single one.", "Only the neutral defect was calculated, though in a crystal with a gap a charged one may cost less.", "The values leave out spin–orbit coupling.", "The remaining notes are on the crystal's structure and ground state.", "The ground state's two gaps alone don't show whether spin–orbit coupling has inverted the bands.", "Without spin–orbit coupling, a narrow gap in r²SCAN+rVV10 of a compound of Sb, Te, Hg or Tl can be too wide as well as too narrow.", "With spin–orbit coupling a gap in r²SCAN+rVV10 is usually too narrow, unless the bands are inverted, so it needn't be nearer the real one than the gap without."], "caution": "Some of these results are doubtful; see the notes after them.", "structure": {"cell": {"a": 7.268, "c": 21.449}, "sites": [["Ge", "6c", 0, 0, 0.056], ["Sb", "6c", 0, 0, 0.3337], ["Te", "18f", 0.0023, 0.342, 0.9079]], "relaxed_in": "r²SCAN+rVV10", "starting_structure": "a guess, made by putting other elements into another crystal's structure, and relaxing or resizing it with learned potentials"}, "values": {"formation_energy_with_its_atom_put_in_its_element_eV": 0.92, "the_same_with_no_atom_moved_eV": 1.51, "element_as": "rhombohedral Sb (space group R-3m)", "change_of_net_moment_muB": null}, "ground_state": {"method": "r²SCAN+rVV10", "program": "dft", "energy_above_hull_meV_per_atom": 0, "magnetic_order": "none"}, "notes_on_the_results": {"notes": ["Relaxing moves the nearest atoms: 6 Te by 0.08 Å inwards.", "It has no moment in this cell, where both spins share an odd number of electrons equally, though a lone vacancy would have at least one unpaired. The crystal's gap in r²SCAN+rVV10 is 0.35 eV, and the vacancy leaves 3.0 holes in the valence band or near it. Electrons or holes crowd the band of so small a cell, and an estimate of that, 0.46 eV, has been taken off the energy. Even so, the vacancy's energy can lie 0.5 eV from a lone one's.", "A learned potential (PET-OMat) gave DFT its first guess, and found no other low minimum by pushing the atoms around this vacancy. Six further starting structures for DFT had a new bond between two of the vacancy's anions, or one anion moved into the empty site. Those gave no clearly lower form. The potential also relaxed nearby atoms of other elements into the empty site. Only its lowest result was a further starting structure for DFT, with one Ge moved in from 4.4 Å away. That gave no clearly lower form. No run began with a new bond between the anions around the site that the Ge left, which might lower the form with the moved Ge. Also relaxed: the same site from a starting structure with another element's atom in the empty site, 0.05 eV higher (its largest move is Ge's 4.25 Å and its shortest new contact is Ge–Te at 2.82 Å); the same site from a starting structure with an anion in the empty site, 0.57 eV higher (its largest move is Te's 2.79 Å and its shortest new contact is Te–Te at 3.03 Å); the same site from a starting structure with bonded anions, 0.73 eV higher (its largest move is Te's 0.97 Å and its shortest new contact is Te–Te at 2.80 Å). A hybrid might put the form with bonded anions lowest, since a functional without exact exchange favours holes that are spread out. HSE with 34.5% exact exchange and spin–orbit coupling puts the Te–Te pair of CdTe's Cd vacancy 0.52 eV under the tetrahedral form (Kavanagh et al., arXiv:2103.00984).", "The remaining notes are on the crystal's structure and ground state.", "An estimate puts this formula's other structure higher. It rests on a stored DFT result in the DFT code's r²SCAN+D4, shifted by a fit to the scale of the DFT code's r²SCAN+rVV10. Only the shift depends on a structure that a learned potential relaxed."]}, "run_times": {"this_property": ["The learned potential PET-OMat, relaxations of a supercell with a vacancy (69 atoms, 1 defect position): 45 s on 16 vCPUs (AMD EPYC).", "r²SCAN+rVV10 relaxation in a fixed cell, 8 runs (2×2×2 k-mesh): from 55 s (70 atoms, 6 steps) to 2.4 min (69 atoms, 11 steps) on 16 vCPUs (AMD EPYC), summing to 15 min.", "r²SCAN+rVV10 single point, 18 runs: from 7 s (10 atoms, 189 k-points) to 2.2 min (69 atoms, 3×3×3 k-mesh) on 16 vCPUs (AMD EPYC), summing to 29 min.", "r²SCAN+rVV10 single point (10 atoms, 56 k-points): 9 s on 4 vCPUs (AMD EPYC).", "r²SCAN+rVV10 relaxation in a fixed cell (69 atoms, 2×2×2 k-mesh, 6 steps): 77 s on 16 vCPUs (Intel Xeon).", "r²SCAN+rVV10 single point, 5 runs (69 atoms): from 97 s (2×2×2 k-mesh, spin-polarised) to 5.5 min (3×3×3 k-mesh) on 16 vCPUs (Intel Xeon), summing to 17 min.", "Together these used 17 vCPU-hours.", "Its runs, timed or not, include those on the perfect crystal, but not any shared ones behind its element's energy.", "Besides those, the learned potential PET-OMat, relaxations with an atom of another element moved into the empty site: 9 min on 16 vCPUs (AMD EPYC), for 64 vacancies at once."]}}